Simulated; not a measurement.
{"material": "amorphous Fe₇₄.₈B₁₈Co₅Nb₂Ag₀.₂", "nominal_atomic_percent": {"Ag": 0.2, "B": 18.0, "Co": 5.0, "Fe": 74.8, "Nb": 2.0}, "how_its_cells_were_made": "The learned potential PET-OMat-S 1.0 cooled 4 melts of about 101 atoms (starting temperature 2400 to 2600 K) at 67 to 70 K/ps, with its pressure corrected to DFT's, to 45% of their starting temperature, and then to 300 K in a few ps. VASP, in r²SCAN at one k-point, with collinear spin from a ferromagnetic start, then relaxed each glass's atoms and volume at 0 K. So fast a quench leaves more disorder than a real glass has, and the composition may really crystallise or unmix.", "cell": "Number 2 of 4. One cell's values scatter about the glass's.", "atoms_in_the_cell": {"B": 17, "Co": 5, "Fe": 73, "Nb": 2}, "structure": {"method": "A learned potential's quench, relaxed in r²SCAN by VASP.", "cubic_cell_side_angstrom": 10.156, "positions_angstrom": {"B": [[4.93, 1.72, 7.52], [8.4, 7.5, 5.53], [5.92, 9.34, 6.08], [1.99, 2.85, 2.84], [9.63, 9.13, 0.25], [4.32, 6.73, 5.18], [1.81, 6.35, 8.91], [1.12, 7.44, 4.78], [5.65, 0.51, 4.69], [3.13, 0.86, 0.43], [6.87, 3.37, 5.31], [0.98, 5.41, 1.29], [8.3, 1.02, 7.87], [5.32, 5.95, 6.62], [3.76, 4.09, 8.33], [5.54, 2.76, 0.8], [8.52, 6.33, 9.63]], "Co": [[7.94, 9.03, 7.15], [7.26, 3.71, 0.98], [1.65, 1.84, 9.44], [9.29, 0.65, 5.89], [3.32, 3.52, 4.17]], "Fe": [[7.96, 8.23, 9.57], [4.57, 8.82, 4.48], [1.28, 1.87, 4.63], [6.31, 6.73, 8.47], [1.7, 4.02, 8.26], [5.32, 7.05, 3.09], [5.37, 4.88, 4.62], [3.58, 9.28, 1.81], [4.62, 8.03, 7.15], [2.7, 7.96, 5.86], [1.2, 6.24, 6.95], [3.67, 1.03, 3.66], [3.36, 0.32, 8.48], [5.3, 4.53, 9.76], [2.88, 7.53, 3.2], [3.56, 4.91, 6.38], [3.57, 2.69, 1.51], [5.98, 9.92, 2.82], [7.59, 4.1, 3.41], [9.18, 2.77, 9.58], [3.8, 6.2, 8.49], [7.45, 5.23, 6.05], [0.18, 5.34, 9.53], [5.57, 2.42, 3.0], [4.96, 2.43, 5.41], [5.18, 0.72, 0.77], [2.22, 8.35, 8.09], [9.37, 2.64, 2.46], [9.1, 4.89, 1.43], [9.22, 3.25, 5.1], [2.98, 2.46, 6.94], [0.28, 2.19, 7.27], [5.61, 3.86, 7.32], [4.18, 2.39, 9.32], [1.83, 9.57, 4.21], [4.44, 6.62, 0.87], [9.64, 0.53, 3.46], [9.93, 0.91, 0.86], [7.96, 2.9, 7.08], [8.24, 9.25, 1.96], [7.41, 1.5, 1.61], [4.05, 0.25, 6.16], [0.08, 7.71, 8.9], [1.02, 3.35, 0.98], [9.6, 8.36, 4.01], [6.09, 8.55, 0.84], [9.61, 4.5, 7.35], [2.77, 4.75, 0.04], [9.5, 7.2, 1.11], [1.76, 1.01, 2.06], [2.32, 5.77, 4.64], [4.06, 8.5, 9.67], [1.33, 3.96, 5.82], [1.59, 0.23, 6.59], [2.81, 5.09, 2.37], [1.66, 9.59, 10.13], [10.04, 10.11, 8.44], [0.64, 4.26, 3.45], [0.07, 8.42, 6.39], [6.35, 7.34, 5.58], [6.66, 1.09, 6.47], [2.03, 7.16, 0.65], [6.92, 6.22, 0.89], [7.67, 4.66, 8.88], [7.47, 9.32, 4.67], [0.75, 8.96, 2.04], [7.47, 1.61, 4.22], [6.66, 2.25, 9.12], [8.66, 6.7, 7.48], [0.66, 6.57, 2.93], [7.99, 0.32, 9.81], [9.77, 5.87, 5.15], [5.21, 4.65, 2.09]], "Nb": [[5.88, 9.84, 8.46], [7.82, 6.67, 3.35]]}}, "density": {"method": "The volume that VASP's r²SCAN gave after the learned potential's quench.", "known_error": "Against 31 measured amorphous metals it was 3% high on average, and its root-mean-square error in a change was 9%.", "g_per_cm3": 7.52}}